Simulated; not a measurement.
{"formula": "NaSn(CO3)(PO4)", "space_group": "P2_1/m", "property": "Mössbauer parameters", "of": {"nucleus": "119Sn"}, "method": {"name": "r²SCAN", "program": "dft", "known_error": "In our tests its isomer shifts missed 27 measured ones by 0.12 mm/s on average, and its splittings were typically a quarter off, and too large for tin(II)."}, "notes": ["The parameters are for atoms at rest. Velocities are for the γ ray of 23.87 keV. The splitting has the sign of eQVzz, for the excited level's tabulated quadrupole moment Q of −132 mb (Stone, IAEA, INDC(NDS)-0833, 2021).", "The isomer shift is against CaSnO₃ or SnO₂, from the density at the nucleus by a straight line that is fitted to the measured shifts of 27 sites. How well it ranks similar crystals hasn't been tested.", "Spin–orbit coupling is left out, which can move the gradients at and beside Sn. In our tests it moved some heavy elements' by next to nothing, and Bi's in Bi₂Se₃ by over half.", "The remaining notes are on the crystal's structure and ground state.", "The gap in r²SCAN is typically 20 to 30% too narrow, by our tests."], "caution": "The crystal's structure or ground state is in some doubt; see the notes after the results.", "values": {"sites": {"Sn": {"isomer_shift_mm_per_s": -0.07, "quadrupole_splitting_mm_per_s": 0.61, "Vzz_1e21_V_per_m2": -7.21, "asymmetry": 0.3, "Vzz_axis": "at 38° to its shortest bond (to O)"}}}, "structure": {"cell": {"a": 5.009, "b": 6.489, "c": 9.135, "beta": 88.77}, "sites": [["Na", "2e", 0.0737, 0.25, 0.1126], ["Sn", "2e", 0.7608, 0.25, 0.6628], ["C", "2e", 0.6077, 0.25, 0.927], ["P", "2e", 0.2848, 0.25, 0.4266], ["O", "2e", 0.1277, 0.25, 0.5713], ["O", "2e", 0.4478, 0.25, 0.8153], ["O", "2e", 0.5825, 0.25, 0.4656], ["O", "2e", 0.5365, 0.25, 0.0569], ["O", "2e", 0.8658, 0.25, 0.885], ["O", "4f", 0.2177, 0.0648, 0.3295]], "relaxed_in": "r²SCAN", "starting_structure": "a calculated one from the Materials Project"}, "ground_state": {"method": "r²SCAN", "program": "dft", "energy_above_hull_meV_per_atom": 33, "magnetic_order": "none"}, "notes_on_the_results": {"notes": ["By Löwdin's projections, Sn's valence shell holds 0.78 s and 1.34 p electrons, of which the p orbital along the axis of Vzz holds 0.45 electrons, and the two across it 0.45 each on average. These counts move charge from anions to cations, so they compare only between sites with like neighbours, and to about 0.03 electron. In our tests an imbalance of under 0.2 electron followed the gradient poorly. In a few test crystals an s electron was worth about +3.6 mm/s of shift, and a p electron −0.4.", "The remaining notes are on the crystal's structure and ground state.", "The crystal's relaxation moved far from the starting structure."]}, "run_times": {"this_property": ["r²SCAN single point with electric field gradients (22 atoms, 120 k-points): 10 s on 16 vCPUs (Intel Xeon).", "r²SCAN single point (22 atoms, 120 k-points): 18 s on 16 vCPUs (Intel Xeon).", "Together these used 7.5 vCPU-minutes."]}}